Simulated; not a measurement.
{"formula": "Bi4Ge3O12", "space_group": "I-43d", "property": "relaxed structure and ground state", "method": {"name": "revPBE+D3", "program": "dft", "in_general": "The crystal is relaxed with density functional theory in a plane-wave PAW code, using revPBE+D3, with spin. That is revPBE, a GGA functional, with the D3(BJ) correction for dispersion forces. DFT starts from a learned potential's guess (PET-MAD or PET-OMat) where that lies near the starting structure, and from the starting structure too where the guess goes far. A few collinear magnetic orders are tried wherever a moment survives, and the relaxation keeps the starting symmetry unless such an order lowers it. All this is at 0 K, for perfectly ordered crystals, without zero-point energy, spin–orbit coupling or a Hubbard U.", "caveats": ["Spin–orbit coupling, which is left out, may narrow this gap. In our tests on 266 insulators with bismuth, pooled over methods from PBE and r²SCAN to hybrids and G₀W₀, it took 0.45 eV off the gap in the median, and up to 1.7."]}, "structure": {"cell": {"a": 10.546}, "sites": [["Bi", "16c", 0.0841, 0.0841, 0.0841], ["Ge", "12a", 0.375, 0, 0.25], ["O", "48e", 0.0402, 0.1255, 0.6765]], "relaxed_in": "revPBE+D3", "starting_structure": "a measured one from the Crystallography Open Database", "before_relaxation": {"space_group": "I-43d", "cell": {"a": 10.524}, "sites": [["Bi", "16c", 0.0875, 0.0875, 0.0875], ["Ge", "12a", 0.375, 0, 0.25], ["O", "48e", 0.0377, 0.1233, 0.6805]]}}, "values": {"volume_Å3_per_atom": 15.43, "density_g_per_cm3": 7.05, "formation_energy_eV_per_atom": -1.442, "band_gap_eV": 3.65, "least_direct_gap_eV": 3.68, "magnetic_order": "none"}, "measured": ["Measured at an unlisted temperature: a = 10.524 Å (Kristallografiya 35, 361, 1990; COD 1536787). The relaxed volume is 0.6% larger. In the measured cell, the relaxed fractional coordinates put every atom within 0.07 Å of its measured place."], "notes_on_the_results": {"notes": ["Relaxed Bi₄Ge₃O₁₂: space group I-43d, 38 atoms in the primitive cell, 15.43 Å³ per atom, 7.05 g/cm³", "Neighbours: Bi has 6 O (3 at 2.22 and 3 at 2.57 Å). Ge has 4 O at 1.78 Å [GeO₄ tetrahedron, angles 105 to 119°]. O has 1 Ge at 1.78 Å and 2 Bi at 2.22 and 2.57 Å. The shortest Bi–Ge distance is 3.64 Å and Bi–Bi 3.92 Å.", "Formation energy: −1.442 eV per atom, from rhombohedral Bi (space group R-3m), Ge (space group Fd-3m) and O₂ molecules.", "Magnetism: no moments survive from a start with parallel spins.", "Band gap (revPBE+D3): 3.65 eV, indirect, from H to a point near k = (0.73, 0.07, 0). At their nearest, the two edges' k-points lie 0.16 Å⁻¹ apart. The least direct gap is 3.68 eV, at a point near k = (0.8, 0, 0). Spin–orbit coupling, which is left out, may narrow this gap. In our tests on 266 insulators with bismuth, pooled over methods from PBE and r²SCAN to hybrids and G₀W₀, it took 0.45 eV off the gap in the median, and up to 1.7. Here k is in the reciprocal axes of the conventional cell."]}, "run_times": {"this_calculation": ["The learned potential PET-MAD, first guess at the structure, which DFT may not use (38 atoms): 11 s on 4 vCPUs (AMD EPYC).", "revPBE+D3 single point, 2 runs (38 atoms): 20 s (4×4×4 k-mesh) and 68 s (3×3×3 k-mesh, spin-polarised) on 4 vCPUs.", "revPBE+D3 relaxation (38 atoms, 3×3×3 k-mesh, 7 steps): 2.7 min on 4 vCPUs (Intel Xeon).", "revPBE+D3 single point with band energies (38 atoms, 3×3×3 k-mesh, bands at 23 k-points): 25 s on 16 vCPUs (AMD EPYC).", "revPBE+D3 single point with band energies (38 atoms, 3×3×3 k-mesh, bands at 11 k-points): 86 s on 4 vCPUs (Intel Xeon).", "s-dftd3, D3 dispersion energies at several volumes (38 atoms): 1 s on 4 vCPUs (AMD EPYC).", "Together these used 30 vCPU-minutes."]}}